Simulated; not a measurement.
{"step": "Ir(CH2CHCH2)3* → Ir(CH2CHCH2)2(CH2CHCH)* + H*", "face": "Ir(100)", "about": "Part of a network of reactions for the thermal atomic layer deposition of Ir on itself. The slab was cut from the crystal at rev-vdW-DF2's lattice (a = 3.859 Å), and is 7.7 Å thick, with its lowest 60% of atoms held. In rev-vdW-DF2 its surface energy is 22% above that of the lowest face that was tried, (111). In rev-vdW-DF2's tests of this slab with Cl, CO and an adatom, a finer k-mesh than the energies' moved an energy of adsorption by up to 0.009 eV (0.5%), a wider cell (where the site was the same) by 0.02 eV (0.9%), and more held layers by 0.06 eV (3.3%), where the percentages are of those energies' mean size. This face is as it was cut. A real clean Ir(100) takes on a denser, nearly hexagonal top layer, which many adsorbates undo, and which wasn't calculated.", "method": "Plane-wave PAW DFT in our DFT code. rev-vdW-DF2 made the structures and vibrations, from starts that learned potentials proposed, and r²SCAN+rVV10, optB88-vdW and RPBE are single points on those structures. optB88-vdW is close kin to rev-vdW-DF2, so their agreement shows little, and RPBE has no dispersion, so it binds large fragments too weakly. A star marks what is adsorbed. Each fragment is alone in its cell on a clean face, where a film that grows is crowded and rough. Energies are electronic, with no zero-point energy unless they say so. The slab is Ir125, with its lowest 75 atoms held, in a cell of 1.86 nm² by 27.5 Å, with a dipole correction. Its k-mesh is 2×2 shifted for structures and 3×3 shifted for energies, which are extrapolated from a Gaussian smearing of 0.2 eV. Each energy had a search for lower electronic states. rev-vdW-DF2's also tested for a magnet, and the other methods have spin only where it found one. Wavenumbers are with the slab held still, so by the reduced mass the stretch of a bond to one of its atoms is too low, by up to about half where that atom is much the lighter. Reactants and products are each at their lowest found, and apart, from runs that aren't among those timed here. For a metal complex that any cycle doses, a whole silane, H2, O2, O3 and N2O, that is only among the forms in which it lands from the gas. Free molecules and solids were relaxed in rev-vdW-DF2 too, in cells and meshes of their own, and each method has one cutoff for them and the slab. Atoms count as bonded within 1.22 times the sum of their covalent radii plus 0.1 Å, and hollows of different stacking aren't told apart.", "search": "The learned potential PET-MAD began 18 scans and 40 guesses with the bonds half made, and refined the lowest, which it also tried at 24 other places. Another learned potential climbed from 32 copies of the lowest tops. DFT tried 4 of the lowest paths, and a lower one may exist. Moves between sites and conformers are taken to be faster than the step. One calculator jumped between all these structures, which is the likely cause of any warning on its trajectory's energy.", "known_errors": ["Against 15 barriers of small molecules on Ru, Rh, Ir and NiAl, derived from measurements (three are those of functionals that match molecular beams, one of them RPBE), the mean absolute error was 0.41 eV (46% of the mean size) in rev-vdW-DF2, 0.50 (55%) in r²SCAN+rVV10, 0.35 (39%) in optB88-vdW and 0.16 (18%) in RPBE. On average rev-vdW-DF2 put the 7 from the gas 0.56 eV (77%) too low, the 5 splittings on the surface 0.29 eV (31%) too low and the 3 recombinations 0.28 eV (22%) too high. In rev-vdW-DF2, 29 differences between them of over 0.2 eV (0.87 on average) were 58% off, and 86% had the right sign. So rev-vdW-DF2 missed our pass mark (0.2 eV and 25%, with differences under 50% off and 85% right in sign). RPBE met it. Trends between faces are barely tested. No measured case had a halogen, a precursor or a large ligand, or was on Mo or a silicide.", "In all 26 whole reactions that were checked against tabulated enthalpies (of metal halides, carbonyls and RuO₄), all four methods put the way from the gaseous precursor to the film too far uphill, by a mean 1.6 to 1.9 eV a molecule (47% to 57% of the mean size). Their spread doesn't show this error, and how it's shared among the steps is unknown.", "A random 162 steps were searched again on PET-MAD alone, about three times as hard and from another seed. In rev-vdW-DF2 its top was over 0.1 eV lower (about 14% of a typical barrier) in 24, and that much higher in 11. Only 10 of the lower ones were converged saddles that lead to the products, and those were at most 0.5 eV lower.", "As a test of the program alone, VASP made r²SCAN+rVV10 single points on the same structures for 1099 steps of smaller fragments without spin. Its barriers differed from our DFT code's by a mean 0.004 eV (0.6% of their mean size), and by at most 0.03."], "outcome": "The top is a saddle that was converged on DFT's forces, with a negative curvature along its mode. DFT relaxations from its two sides gave the structures before and after it. Those could stop at 0.05 eV/Å, so either may be a shelf and no true minimum.", "top_above_the_reactants_eV": {"rev-vdW-DF2": 0.54, "r²SCAN+rVV10": 0.54, "optB88-vdW": 0.6, "RPBE": 0.55, "range": "0.06 eV, 11% of their mean size (0.06 eV without RPBE)"}, "top_above_the_free_molecule_eV": {"rev-vdW-DF2": -1.25, "r²SCAN+rVV10": -1.68, "optB88-vdW": -1.19, "RPBE": 0.34, "range": "2.02 eV, 181% of their mean size (0.49 eV without RPBE)", "signs": "differ, but only by RPBE's"}, "reaction_energy_eV": {"rev-vdW-DF2": -3.83, "r²SCAN+rVV10": -4.18, "optB88-vdW": -3.63, "RPBE": -2.69, "range": "1.49 eV, 42% of their mean size (0.55 eV without RPBE)", "signs": "agree"}, "rates": {"about": "By transition-state theory, at kT/h over the highest in free energy of the top and the two sides, with no tunnelling, diffusion or count of equivalent paths. Where two fragments meet, a constant is per site, and is to be multiplied by both coverages. The adsorbate's atoms vibrate harmonically on a rigid slab, with imaginary modes and those under 50 cm⁻¹ raised to that, which understates the entropy of what is loosely bound.", "°C": [200, 300, 400], "forward": {"rev-vdW-DF2_zero_point_change_to_the_top_eV": -0.16, "rev-vdW-DF2_prefactor_over_the_top_at_300_°C_per_s": "1.9e+13", "log10_rate_constant_per_s": {"rev-vdW-DF2": [9.1, 9.9, 10.5], "r²SCAN+rVV10": [9.2, 10.0, 10.5], "optB88-vdW": [8.5, 9.4, 10.1], "RPBE": [9.0, 9.8, 10.4], "range": [0.7, 0.6, 0.4], "range_without_RPBE": [0.7, 0.6, 0.4]}}, "backward": {"rev-vdW-DF2_zero_point_change_to_the_top_eV": -0.02, "rev-vdW-DF2_prefactor_over_the_top_at_300_°C_per_s": "2.3e+14", "log10_rate_constant_per_s": {"rev-vdW-DF2": [-32.0, -23.9, -18.2], "r²SCAN+rVV10": [-35.7, -26.9, -20.7], "optB88-vdW": [-30.6, -22.7, -17.1], "RPBE": [-20.0, -14.0, -9.7], "range": [15.7, 12.9, 11.0], "range_without_RPBE": [5.1, 4.2, 3.6]}}, "from_the_gas": {"about": "Of an ideal gas that is trapped at every collision, and then either leaves or takes this step, on 15 sites a nm².", "collisions_per_site_and_s_at_10_Pa": [4500.0, 4100.0, 3800.0], "log10_chance_per_collision": {"rev-vdW-DF2": [0.0, 0.0, 0.0], "r²SCAN+rVV10": [0.0, 0.0, 0.0], "optB88-vdW": [0.0, 0.0, 0.0], "RPBE": [-6.8, -6.3, -6.0], "range": [6.8, 6.3, 6.0], "range_without_RPBE": [0.0, 0.0, 0.0]}}}, "in_rev-vdW-DF2": {"apart": {"Ir(CH2CHCH2)3*": "C to 1 Ir (×3)", "Ir(CH2CHCH2)2(CH2CHCH)*": "Ir to 4 Ir; C to 1 Ir (×6)", "H*": "H to 2 Ir"}, "along_the_path": {"before": {"eV_against_the_top_on_the_structures_mesh": -0.53, "parting_C7–H9_Å": 1.13, "bonded": "C to 1 Ir (×3)"}, "top": {"eV_against_the_top_on_the_structures_mesh": 0.0, "parting_C7–H9_Å": 1.47, "bonded": "C to 1 Ir; H to 1 Ir (×2); C to 2 Ir"}, "after": {"eV_against_the_top_on_the_structures_mesh": -0.74, "parting_C7–H9_Å": 2.83, "bonded": "C to 1 Ir; C to 2 Ir; H to 2 Ir"}}, "at_the_top": {"bonds_to_the_slab_Å": {"C2–Ir(s)": [2.12], "H6–Ir(s)": [1.95], "C7–Ir(s)": [2.12, 2.18], "H9–Ir(s)": [1.66]}, "own_bonds_Å": {"Ir1–C5": 2.15, "C2–C5": 1.48, "C5–H6": 1.17, "C5–C7": 1.51, "Ir1–C10": 2.17, "Ir1–C13": 2.14, "C10–C13": 1.43, "Ir1–C15": 2.21, "C13–C15": 1.42, "Ir1–C18": 2.23, "Ir1–C21": 2.14, "C18–C21": 1.41, "Ir1–C23": 2.09, "C21–C23": 1.45}, "bader_charge_e": 0.1, "bader_charges_e": {"Ir1": 0.57, "C2": -0.1, "C5": -0.14, "C7": -0.26, "C10": -0.15, "C13": -0.06, "C15": -0.11, "C18": -0.09, "C21": -0.08, "C23": -0.06}, "work_function_eV": {"clean": 5.81, "with_it": 4.49}, "d_band_centre_of_the_bonded_atoms_when_clean_eV": -2.03, "largest_move_of_a_slab_atom_Å": 0.13, "wavenumbers_cm-1": "712i 23 31 35 59 70 91 104 129 171 196 228 294 321 324 355 383 404 426 461 477 522 546 563 579 586 735 748 761 788 801 869 889 903 905 908 925 950 959 970 992 992 1006 1015 1022 1046 1080 1121 1155 1177 1194 1203 1213 1373 1375 1389 1444 1448 1468 1470 1921 2142 2826 2968 2982 2990 3000 3012 3021 3039 3059 3074 3107 3108 3114", "structure_Å": "Ir1 0.00 0.00 4.16; C2 -1.97 -1.44 2.14; H3 -2.87 -0.91 2.49; H4 -1.88 -2.43 2.60; C5 -0.74 -0.63 2.24; H6 0.20 -1.24 1.89; C7 -0.82 0.77 1.67; H8 -1.13 1.54 2.41; H9 0.55 1.30 1.75; C10 -2.02 0.17 4.92; H11 -2.70 -0.68 4.84; H12 -2.43 1.11 4.54; C13 -1.08 0.20 5.99; H14 -0.98 -0.66 6.67; C15 -0.11 1.23 5.99; H16 0.71 1.19 6.71; H17 -0.37 2.24 5.65; C18 2.13 0.61 3.95; H19 2.39 1.28 3.11; H20 2.44 0.95 4.94; C21 1.94 -0.76 3.68; H22 2.07 -1.16 2.67; C23 1.32 -1.52 4.74; H24 0.98 -2.54 4.50; H25 1.64 -1.38 5.77; Ir(s) -2.18 -1.64 0.04; Ir(s) 0.61 -1.64 0.03; Ir(s) -2.16 1.12 0.06; Ir(s) 0.65 1.16 0.10"}}, "notes": ["Ir(CH2CHCH2)3* is taken as it lands from the gas, with no full bond from its Ir to the slab. A form with one may be much lower, and may be the one in which it lands on another face.", "Whatever has over nine atoms other than H is in a wider cell than the rest. Each energy is taken against its own cell's clean slab."], "run_times": ["a search for a fragment's poses with the learned potential PET-MAD (150 atoms): 2,155 s on 16 vCPUs (Intel Xeon).", "a search for a step's saddles with the learned potential PET-MAD (150 atoms): 2,182 s on 16 vCPUs (AMD EPYC).", "rev-vdW-DF2 search for a saddle and its ends in our DFT code, with the learned potential PET-MAD choosing the steps, 2 runs (150 atoms): 2,406 to 5,115 s each on 16 vCPUs (AMD EPYC, Intel Xeon).", "rev-vdW-DF2 relaxation of a slab in our DFT code (125 atoms): 186 s on 16 vCPUs (Intel Xeon).", "a run of our DFT code that needed more memory, 2 runs (125 to 150 atoms): 210 to 365 s each on 16 vCPUs (AMD EPYC, Intel Xeon).", "rev-vdW-DF2 single point on a slab in our DFT code, with a search for lower electronic states, 2 runs (125 to 150 atoms): 539 to 1,316 s each on 32 vCPUs (AMD EPYC, Intel Xeon).", "r²SCAN+rVV10 single point on a slab in our DFT code, with a search for lower electronic states, 2 runs (125 to 150 atoms): 524 to 1,111 s each on 16 vCPUs (AMD EPYC, Intel Xeon).", "optB88-vdW single point on a slab in our DFT code, with a search for lower electronic states, 2 runs (125 to 150 atoms): 178 to 690 s each on 16 vCPUs (AMD EPYC, Intel Xeon).", "RPBE single point on a slab in our DFT code, with a search for lower electronic states, 2 runs (125 to 150 atoms): 165 to 363 s each on 16 vCPUs (AMD EPYC, Intel Xeon).", "rev-vdW-DF2 single point on a slab in our DFT code, with a search for lower electronic states (125 atoms): 92 s on 16 vCPUs (AMD EPYC).", "searches for saddles and their ends with a learned potential, and not DFT (150 atoms): 27 s on one shared H100.", "rev-vdW-DF2 force constants of an adsorbate by finite differences in our DFT code, 5 runs (150 atoms): 1,731 to 4,503 s each on 16 vCPUs (AMD EPYC, Intel Xeon)."]}